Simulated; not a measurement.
{"formula": "BaGdB12", "space_group": "P4/mmm", "property": "relaxed structure and formation energy", "method": {"name": "r²SCAN", "program": "dft", "known_error": "On alloys and other crystals with few anions or none in our tests, it missed measured formation enthalpies by 0.05 eV per atom and volumes by 1.5% on average. Its competing phases and elements may have used any of our builds. Put on one zero, their energies agreed within 0.13 meV per atom in nine of ten, but about one magnetic run in fifty ended in another state."}, "notes": ["A learned potential took the relaxation's first steps, and DFT finished it. No distortion of lower symmetry was looked for, except any that an order of spins or orbitals brings, so the crystal may be unstable against one.", "The hull is built from a list of measured and predicted phases of these elements, in the same method. Most of those were relaxed by a learned potential and then loosely by DFT, which in a few left the potential's cell as it was.", "The states at the Fermi level are averaged over about 0.1 eV.", "A label such as B1 counts that element's sites, in the structure's order.", "The formation energy is relative to bcc Ba, ferromagnetic hcp Gd and α-rhombohedral B.", "Our list of phases has no other structure of this formula, so none was compared.", "r²SCAN can choose the wrong magnetic order in a metal."], "values": {"formation_energy_eV_per_atom": -0.504, "energy_above_hull_meV_per_atom": 0, "cohesive_energy_eV_per_atom": 6.24, "band_gap_eV": 0.0, "states_at_fermi_level_per_eV_per_atom": 0.09, "unenhanced_sommerfeld_coefficient_mJ_per_K2_per_mol_of_atoms": 0.2, "density_g_per_cm3": 4.83, "volume_Å3_per_atom": 10.42, "magnetic_order": "antiferromagnetic", "kind_of_order_is_decided_in_this_method": true, "net_moment_μB_per_formula_unit": 0.0, "dimensions_of_bonding": 3, "is_polar": false, "nearest_neighbours_Å": {"B–B": 1.64, "Gd–B": 3.04, "Ba–B": 3.08}, "neighbours": {"Ba": "24 B (8 at 3.08 and 16 at 3.11 Å)", "Gd": "24 B (16 at 3.04 and 8 at 3.06 Å)", "B1": "5 B (1 at 1.75 and 4 at 1.78 Å) and 4 Ba at 3.08 Å", "B2": "5 B (1 at 1.64 and 4 at 1.75 Å) and 4 Gd at 3.06 Å", "B3": "5 B at 1.68 to 1.78 Å, 2 Gd at 3.04 Å and 2 Ba at 3.11 Å"}, "lowest_mixture_of_other_formulas": [{"formula": "Ba2GdB18", "space_group": "P4/mmm", "share_of_atoms": 0.75, "formation_energy_eV_per_atom": -0.503, "structure_is_by_analogy": true}, {"formula": "GdB6", "space_group": "Pm-3m", "share_of_atoms": 0.25, "formation_energy_eV_per_atom": -0.494, "structure_is_from": "the Materials Project"}], "energy_above_that_mixture_meV_per_atom": -3}, "structure": {"cell": {"a": 4.176, "c": 8.364}, "sites": [["Ba", "1a", 0, 0, 0], ["Gd", "1b", 0, 0, 0.5], ["B", "2h", 0.5, 0.5, 0.1045], ["B", "2h", 0.5, 0.5, 0.4021], ["B", "8t", 0.2016, 0.5, 0.2559]], "relaxed_in": "r²SCAN", "before_relaxation": {"source": "a calculated one, made by putting other elements into a structure from the Materials Project or the Crystallography Open Database and relaxing it with the learned potential PET-OMat", "space_group": "P4/mmm", "cell": {"a": 4.19, "c": 8.39}, "sites": [["Ba", "1a", 0, 0, 0], ["Gd", "1b", 0, 0, 0.5], ["B", "2h", 0.5, 0.5, 0.1042], ["B", "2h", 0.5, 0.5, 0.4019], ["B", "8t", 0.2016, 0.5, 0.2558]]}}, "notes_on_the_results": {"notes": ["The relaxed crystal is itself among the listed phases, one built by analogy with a form of BaLaB₁₂."]}, "run_times": {"relaxation_and_ground_state": ["The learned potential PET-OMat, first guess at the structure, which DFT may not use (14 atoms): 9 s on 4 vCPUs (AMD EPYC).", "r²SCAN single point, 4 runs (14 atoms, spin-polarised): from 11 s (216 k-points, light settings) to 19 s (288 k-points, light settings) on 4 vCPUs (Intel Xeon), summing to 56 s.", "r²SCAN single point, 7 runs (spin-polarised): from 7 s (28 atoms, 108 k-points, light settings) to 35 s (28 atoms, 288 k-points) on 16 vCPUs (Intel Xeon), summing to 1.8 min.", "r²SCAN relaxation (14 atoms, 294 k-points, spin-polarised, 6 steps): 12 s on 16 vCPUs (Intel Xeon).", "r²SCAN single point with band energies (28 atoms, 288 k-points, bands at 141 k-points, spin-polarised): 45 s on 16 vCPUs (Intel Xeon).", "Together these used 48 vCPU-minutes."]}}